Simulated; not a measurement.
{"material": "amorphous Hf₂Tb₂O₇ on monolayer MoS₂", "family": "amorphous insulators on monolayer channels", "design": {"channel": "MoS2", "host": "Hf", "guest": "Tb", "share": 0.5, "nitrogen": 0}, "what": "one periodic stack of amorphous Hf₂Tb₂O₇ and monolayer MoS₂, with two interfaces", "formula": "Hf20Mo12Tb20H8O74S24", "method": "A stack is periodic, with one perfect trigonal prismatic sheet of 12 formula units between the two faces of a film of the insulator. The film was melted and quenched alone by the learned potential PET-MAD, with every mass set to 25 u, and four hydrogens on each face, which extra anions balance (two H₂O in an oxide). Restraints kept it within 21 Å, the anions apart, and each hydrogen on an anion near its face. That potential, with D3's dispersion, laid the sheet on the film and set the stack's height. Then r²SCAN+rVV10 relaxed its atoms for up to about eight steps at Γ, and r²SCAN at one other k-point lined up the sheet and the film's middle by the potentials at their atoms. The insulator's edges are medians over 6 cells of the glass alone, which PET-MAD quenched and r²SCAN relaxed. They are from PBE0 with 1/ε∞ of exact exchange, in one snapshot of PET-MAD's zero-point and 300 K vibrations. The sheet is cut from the 2H crystal, as r²SCAN+rVV10 relaxes that. Its edges are the free sheet's in HSE06, each moved as spin–orbit coupling moves r²SCAN's. The code is our DFT code, but for the crystal, the spin–orbit shifts and the glass's ε∞, which are VASP's.", "check_against_measurements": {"summary": "This method failed its check, against 20 barriers for holes by photoemission on MoS₂ and WS₂ of one or more layers. A change of insulator was 1.31 eV off (root mean square), where 0.5 was allowed and predicting no change gives 1.28. The values were 1.0 eV off, and the worst, one each of TiO₂ and ZnO, 2.5 eV. Three changes of channel on silica were 0.95 eV off, against 0.57. Six conduction edges by internal photoemission were from 0.4 eV too low to 1.4 eV too high. These figures are from before hydrogen was tethered to the anions in the melt. The channel's gap, which the barrier for electrons subtracts, is unchecked, as are the density, the permittivity and the bonds.", "properties": {}}, "known_limit": "Where our DFT code holds a lanthanide's 4f shell in the core, it uses pslibrary's PAW files with an added f projector. That projector was set by agreement with VASP, so a repeat in VASP isn't wholly independent.", "caveats": ["The barriers rest on the dipoles of the film's faces, which the potential and the assumed amount of hydrogen set, and the standard errors leave that out. The potential feels no long-range field, and nothing keeps a film unpolarised. So a stack's barriers are for the film's middle, between faces whose own can differ by 2 eV. An insulator that is grown on a sheet may meet it quite differently, and its screening of the sheet's gap isn't included.", "A stack has a gap if r²SCAN gives it over 0.3 eV at its one k-point. The others are averaged in, and the mean is unsound if they are the majority.", "The learned potential treated Tb as Y. DFT has Tb with its 4f shell in the core, so the edges leave out any 4f levels.", "By our own rule, a cell is partly crystallised if its cations' strongest Bragg peak is over half a perfect crystal's. Glassy ones have 0.15 to 0.4 of it, and some lie between.", "The hybrid's gaps of these glasses can miss those of real films by about 2 eV either way. Silica's is 9.9 eV against a measured 8.9 (Afanas'ev and Stesmans, 2000).", "The quick quench leaves defects in some films, such as molecules of water, or silicon with under four anions."], "against_photoemission": "This very pair wasn't compared. In the check's Hf₀.₆₄Al₀.₃₆O₁.₈₂ on multilayer MoS₂, the barrier for holes is 0.34 eV below one group's measured value. In the check's HfO₂ on multilayer MoS₂, the barrier for holes is 0.19 eV above the median of 2 series of measurements (whose values span 0.2 eV). This design may miss by another amount.", "this_stack": {"electron_barrier_ev": 3.216, "hole_barrier_ev": 0.707, "r2scan_gap_at_one_k_point_ev": 1.617}, "mean_of_all_stacks": {"electron_barrier_ev": 3.179, "hole_barrier_ev": 0.745, "percent_with_a_gap": 100.0}, "partly_crystallised": false, "strongest_bragg_peak_of_the_cations": 0.467, "closest_pair_across_without_hydrogen": {"atoms": "S–O", "angstrom": 2.9}, "hydrogens_on_no_anion": 0, "oxygens_with_two_or_more_hydrogens": 1, "quench_ps": 14.1, "structure_from_learned_potential": {"lattice_angstrom": [[11.0, 0.0, 0.0], [-5.5, 9.526, 0.0], [0.0, 0.0, 24.355]], "sites_fractional": [["Mo", 0.1572, 0.6688, 0.0633], ["S", 0.8225, 0.331, 0.9997], ["S", 0.825, 0.3368, 0.1277], ["Mo", 0.3237, 0.0009, 0.0636], ["S", 0.991, 0.6674, 0.999], ["S", 0.9898, 0.6676, 0.1267], ["Mo", 0.1577, 0.1678, 0.0631], ["S", 0.8242, 0.8356, 0.9992], ["S", 0.8244, 0.8318, 0.1273], ["Mo", 0.326, 0.5006, 0.0633], ["S", 0.989, 0.1667, 0.9998], ["S", 0.9913, 0.168, 0.1272], ["Mo", 0.4877, 0.8317, 0.0653], ["S", 0.1573, 0.5001, 0.0], ["S", 0.158, 0.5012, 0.1264], ["Mo", 0.4911, 0.3342, 0.063], ["S", 0.1579, 0.001, 0.9993], ["S", 0.1564, 0.0004, 0.1269], ["Mo", 0.6583, 0.6675, 0.0627], ["S", 0.3247, 0.3343, 0.9991], ["S", 0.3255, 0.3343, 0.127], ["Mo", 0.8254, 0.9999, 0.065], ["S", 0.4912, 0.6689, 0.9997], ["S", 0.4927, 0.6669, 0.1271], ["Mo", 0.6567, 0.1699, 0.0655], ["S", 0.3251, 0.8347, 0.0], ["S", 0.3218, 0.8351, 0.128], ["Mo", 0.8238, 0.5002, 0.0627], ["S", 0.4911, 0.1668, 0.0001], ["S", 0.4885, 0.1684, 0.1281], ["Mo", 0.9903, 0.8338, 0.0628], ["S", 0.6575, 0.5004, 0.9986], ["S", 0.6579, 0.5011, 0.1264], ["Mo", 0.989, 0.3328, 0.0637], ["S", 0.6556, 0.0009, 0.0054], ["S", 0.6569, 0.0007, 0.1291], ["Hf", 0.0966, 0.5236, 0.3835], ["O", 0.1075, 0.4336, 0.5992], ["Hf", 0.713, 0.4855, 0.8272], ["Hf", 0.521, 0.7876, 0.6206], ["O", 0.8911, 0.4659, 0.8654], ["O", 0.2364, 0.9389, 0.3254], ["Hf", 0.6274, 0.6345, 0.4836], ["O", 0.1237, 0.1478, 0.495], ["O", 0.0776, 0.5293, 0.4657], ["O", 0.6599, 0.7924, 0.4364], ["Tb", 0.4245, 0.1522, 0.3556], ["O", 0.8828, 0.0407, 0.3062], ["Hf", 0.167, 0.1447, 0.6728], ["Tb", 0.7606, 0.1676, 0.3213], ["O", 0.84, 0.7274, 0.5211], ["Tb", 0.8626, 0.1722, 0.4546], ["O", 0.9096, 0.4854, 0.6588], ["O", 0.3569, 0.8271, 0.4952], ["Tb", 0.3321, 0.3061, 0.4526], ["O", 0.2696, 0.4303, 0.5144], ["O", 0.9561, 0.9381, 0.4109], ["O", 0.1965, 0.1143, 0.767], ["O", 0.6525, 0.2834, 0.3195], ["Tb", 0.1709, 0.5181, 0.2499], ["O", 0.7436, 0.5731, 0.4415], ["Tb", 0.0254, 0.7391, 0.6319], ["O", 0.6146, 0.3767, 0.6267], ["O", 0.3121, 0.7102, 0.6133], ["O", 0.3513, 0.9638, 0.7781], ["O", 0.8475, 0.531, 0.7669], ["O", 0.6422, 0.2485, 0.7152], ["Tb", 0.53, 0.8985, 0.4269], ["Tb", 0.802, 0.1721, 0.7158], ["O", 0.667, 0.0452, 0.7855], ["Tb", 0.5274, 0.1288, 0.6346], ["Tb", 0.7843, 0.2022, 0.8498], ["O", 0.3341, 0.7403, 0.2469], ["Hf", 0.801, 0.0478, 0.5833], ["Hf", 0.8354, 0.8566, 0.7052], ["O", 0.4495, 0.122, 0.5503], ["O", 0.6471, 0.1256, 0.467], ["O", 0.0812, 0.8104, 0.4594], ["O", 0.6123, 0.2791, 0.8373], ["Hf", 0.0946, 0.2334, 0.787], ["O", 0.4966, 0.7751, 0.8337], ["O", 0.1082, 0.73, 0.7175], ["Tb", 0.0351, 0.8022, 0.3664], ["O", 0.1514, 0.2997, 0.2428], ["O", 0.3207, 0.7031, 0.3857], ["O", 0.9264, 0.245, 0.5394], ["O", 0.4089, 0.5546, 0.2466], ["O", 0.6586, 0.7915, 0.7504], ["O", 0.5739, 0.443, 0.7589], ["O", 0.2661, 0.3955, 0.816], ["O", 0.5402, 0.6695, 0.5558], ["O", 0.8289, 0.7284, 0.3328], ["O", 0.3521, 0.0912, 0.4492], ["Hf", 0.1258, 0.2689, 0.5583], ["O", 0.7782, 0.2045, 0.6265], ["O", 0.2645, 0.2251, 0.3695], ["O", 0.1737, 0.3158, 0.7074], ["O", 0.5718, 0.7738, 0.3331], ["O", 0.5207, 0.9325, 0.684], ["O", 0.1078, 0.7655, 0.8309], ["O", 0.5504, 0.3167, 0.4165], ["O", 0.0543, 0.9253, 0.6828], ["O", 0.315, 0.6602, 0.7527], ["O", 0.9322, 0.071, 0.7245], ["O", 0.8114, 0.673, 0.6694], ["O", 0.3512, 0.1344, 0.6797], ["Tb", 0.0562, 0.5685, 0.7847], ["O", 0.9672, 0.3028, 0.3801], ["O", 0.2175, 0.4616, 0.3334], ["Tb", 0.4836, 0.4586, 0.5977], ["Hf", 0.9089, 0.3994, 0.5845], ["Tb", 0.7638, 0.8817, 0.8299], ["O", 0.7424, 0.032, 0.391], ["Hf", 0.2861, 0.9562, 0.5095], ["Hf", 0.1248, 0.8946, 0.7615], ["Tb", 0.2399, 0.6111, 0.53], ["O", 0.0196, 0.61, 0.5586], ["O", 0.9273, 0.8489, 0.7817], ["Hf", 0.9822, 0.9251, 0.4943], ["Hf", 0.5846, 0.2603, 0.4899], ["O", 0.8392, 0.9878, 0.5113], ["Tb", 0.2399, 0.5325, 0.6748], ["O", 0.5928, 0.9634, 0.5762], ["O", 0.0064, 0.1097, 0.6141], ["O", 0.7879, 0.3967, 0.5169], ["O", 0.9604, 0.3293, 0.7751], ["O", 0.5221, 0.4117, 0.5141], ["Hf", 0.9223, 0.6012, 0.4796], ["Tb", 0.4494, 0.1987, 0.765], ["O", 0.4537, 0.5316, 0.4277], ["Hf", 0.326, 0.8179, 0.3165], ["Hf", 0.7315, 0.4658, 0.6935], ["Hf", 0.7788, 0.8745, 0.3584], ["Hf", 0.4686, 0.8765, 0.7618], ["Hf", 0.4329, 0.5765, 0.3511], ["O", 0.9368, 0.5679, 0.3934], ["O", 0.5223, 0.4789, 0.3191], ["Tb", 0.4676, 0.5742, 0.7886], ["O", 0.9386, 0.12, 0.8412], ["O", 0.5003, 0.994, 0.3479], ["O", 0.4542, 0.5905, 0.6633], ["O", 0.6571, 0.6271, 0.8465], ["Tb", 0.7054, 0.4885, 0.3567], ["Tb", 0.0941, 0.2193, 0.3268], ["O", 0.1224, 0.919, 0.5585], ["O", 0.9316, 0.3561, 0.2655], ["O", 0.2758, 0.2819, 0.6097], ["O", 0.6826, 0.9902, 0.8897], ["O", 0.1162, 0.6463, 0.3163], ["O", 0.7403, 0.8895, 0.6392], ["H", 0.0919, 0.2369, 0.2145], ["H", 0.4705, 0.6541, 0.2395], ["H", 0.4654, 0.5116, 0.2594], ["H", 0.8738, 0.398, 0.2597], ["H", 0.5218, 0.8307, 0.8673], ["H", 0.9271, 0.5062, 0.901], ["H", 0.6939, 0.9834, 0.9287], ["H", 0.1858, 0.8093, 0.8559]]}, "structure_after_r2scan": {"lattice_angstrom": [[11.0, 0.0, 0.0], [-5.5, 9.526, 0.0], [0.0, 0.0, 24.355]], "sites_fractional": [["Mo", 0.1297, 0.69, 0.0672], ["S", 0.795, 0.3532, 0.0034], ["S", 0.7967, 0.3566, 0.1319], ["Mo", 0.2958, 0.022, 0.067], ["S", 0.9632, 0.6886, 0.0027], ["S", 0.9626, 0.6891, 0.1313], ["Mo", 0.13, 0.1894, 0.0664], ["S", 0.7966, 0.8562, 0.0028], ["S", 0.7958, 0.8543, 0.1312], ["Mo", 0.298, 0.5221, 0.0664], ["S", 0.9612, 0.1884, 0.0028], ["S", 0.9627, 0.1878, 0.131], ["Mo", 0.4612, 0.855, 0.0678], ["S", 0.129, 0.5219, 0.0033], ["S", 0.1307, 0.5223, 0.1306], ["Mo", 0.4633, 0.3558, 0.0663], ["S", 0.1298, 0.0221, 0.0026], ["S", 0.1292, 0.0228, 0.131], ["Mo", 0.6298, 0.6888, 0.0664], ["S", 0.2969, 0.3556, 0.0018], ["S", 0.2981, 0.3555, 0.1301], ["Mo", 0.7952, 0.0216, 0.0677], ["S", 0.4633, 0.6903, 0.0024], ["S", 0.464, 0.6894, 0.1304], ["Mo", 0.6289, 0.1892, 0.0687], ["S", 0.2959, 0.8553, 0.0029], ["S", 0.2953, 0.8561, 0.1318], ["Mo", 0.7965, 0.5221, 0.0669], ["S", 0.4636, 0.1882, 0.0032], ["S", 0.4612, 0.1894, 0.1317], ["Mo", 0.9629, 0.8555, 0.0668], ["S", 0.6304, 0.5222, 0.0022], ["S", 0.6295, 0.5222, 0.1308], ["Mo", 0.9618, 0.3543, 0.0675], ["S", 0.6264, 0.0229, 0.0056], ["S", 0.6284, 0.0211, 0.1328], ["Hf", 0.114, 0.5217, 0.3829], ["O", 0.1122, 0.4235, 0.5983], ["Hf", 0.7165, 0.4758, 0.824], ["Hf", 0.5268, 0.78, 0.6211], ["O", 0.8971, 0.4585, 0.8635], ["O", 0.254, 0.9384, 0.3233], ["Hf", 0.6328, 0.6251, 0.4825], ["O", 0.1095, 0.1486, 0.4891], ["O", 0.0973, 0.5236, 0.4641], ["O", 0.6371, 0.7581, 0.4213], ["Tb", 0.4387, 0.1548, 0.3525], ["O", 0.8991, 0.0435, 0.3026], ["Hf", 0.1653, 0.1286, 0.6721], ["Tb", 0.7732, 0.1656, 0.3215], ["O", 0.8502, 0.7188, 0.521], ["Tb", 0.897, 0.1572, 0.4518], ["O", 0.9085, 0.4796, 0.6539], ["O", 0.3661, 0.8235, 0.4951], ["Tb", 0.3392, 0.2936, 0.4537], ["O", 0.2948, 0.4208, 0.5255], ["O", 0.955, 0.927, 0.4104], ["O", 0.1969, 0.1006, 0.7662], ["O", 0.6652, 0.285, 0.3156], ["Tb", 0.1969, 0.5238, 0.2511], ["O", 0.7586, 0.5784, 0.4385], ["Tb", 0.0234, 0.7226, 0.6309], ["O", 0.6061, 0.3608, 0.6266], ["O", 0.3178, 0.7045, 0.6144], ["O", 0.355, 0.9507, 0.7786], ["O", 0.8505, 0.5177, 0.7638], ["O", 0.6439, 0.236, 0.7141], ["Tb", 0.5463, 0.9087, 0.4296], ["Tb", 0.7963, 0.1465, 0.7128], ["O", 0.673, 0.0307, 0.7873], ["Tb", 0.5283, 0.1181, 0.633], ["Tb", 0.7916, 0.1969, 0.8475], ["O", 0.3519, 0.7482, 0.2437], ["Hf", 0.8007, 0.0396, 0.5802], ["Hf", 0.8355, 0.8414, 0.7043], ["O", 0.4601, 0.1195, 0.5464], ["O", 0.6768, 0.1316, 0.4663], ["O", 0.0919, 0.8083, 0.4585], ["O", 0.6176, 0.2702, 0.8358], ["Hf", 0.0967, 0.2213, 0.7853], ["O", 0.5088, 0.769, 0.8358], ["O", 0.1111, 0.7148, 0.7155], ["Tb", 0.0502, 0.8013, 0.3653], ["O", 0.1614, 0.2969, 0.2388], ["O", 0.3462, 0.7119, 0.3852], ["O", 0.9295, 0.2339, 0.5374], ["O", 0.4296, 0.5528, 0.2395], ["O", 0.6577, 0.7809, 0.7489], ["O", 0.5772, 0.4333, 0.7573], ["O", 0.2668, 0.3856, 0.8141], ["O", 0.5476, 0.6695, 0.5537], ["O", 0.8468, 0.7277, 0.3278], ["O", 0.3642, 0.0835, 0.446], ["Hf", 0.1284, 0.2593, 0.5602], ["O", 0.7812, 0.1982, 0.6236], ["O", 0.2715, 0.2143, 0.37], ["O", 0.1737, 0.3032, 0.7052], ["O", 0.5904, 0.7785, 0.3188], ["O", 0.5317, 0.9286, 0.6856], ["O", 0.1131, 0.755, 0.8297], ["O", 0.5651, 0.314, 0.4154], ["O", 0.0529, 0.9098, 0.6813], ["O", 0.3227, 0.653, 0.7537], ["O", 0.9361, 0.0556, 0.7258], ["O", 0.8083, 0.66, 0.6678], ["O", 0.3473, 0.1112, 0.6802], ["Tb", 0.0575, 0.5542, 0.7836], ["O", 0.9859, 0.3013, 0.3778], ["O", 0.2459, 0.469, 0.335], ["Tb", 0.4764, 0.4455, 0.5939], ["Hf", 0.9155, 0.3916, 0.5817], ["Tb", 0.769, 0.8787, 0.828], ["O", 0.7573, 0.0231, 0.3895], ["Hf", 0.2936, 0.951, 0.5071], ["Hf", 0.1268, 0.8813, 0.7591], ["Tb", 0.2572, 0.6055, 0.5301], ["O", 0.0343, 0.6048, 0.5557], ["O", 0.9287, 0.8318, 0.7801], ["Hf", 0.9866, 0.9156, 0.4939], ["Hf", 0.6006, 0.2551, 0.4881], ["O", 0.8291, 0.9625, 0.5092], ["Tb", 0.2422, 0.5258, 0.6755], ["O", 0.5922, 0.9546, 0.5761], ["O", 0.0039, 0.0975, 0.6132], ["O", 0.7996, 0.398, 0.5155], ["O", 0.9556, 0.3105, 0.7731], ["O", 0.5451, 0.4151, 0.512], ["Hf", 0.9338, 0.597, 0.4782], ["Tb", 0.4496, 0.1858, 0.7643], ["O", 0.4446, 0.5167, 0.4356], ["Hf", 0.3479, 0.8233, 0.3151], ["Hf", 0.729, 0.4515, 0.6913], ["Hf", 0.7885, 0.8706, 0.3503], ["Hf", 0.4736, 0.865, 0.7624], ["Hf", 0.4624, 0.6005, 0.3615], ["O", 0.9533, 0.5663, 0.3923], ["O", 0.5311, 0.4876, 0.325], ["Tb", 0.4725, 0.5641, 0.7884], ["O", 0.9464, 0.1117, 0.8416], ["O", 0.5197, 0.999, 0.3488], ["O", 0.4554, 0.5805, 0.6618], ["O", 0.661, 0.6156, 0.8457], ["Tb", 0.7194, 0.4893, 0.3542], ["Tb", 0.1129, 0.2245, 0.3249], ["O", 0.1314, 0.926, 0.5549], ["O", 0.9525, 0.3568, 0.2648], ["O", 0.2757, 0.255, 0.6085], ["O", 0.6996, 0.9895, 0.8946], ["O", 0.1398, 0.6484, 0.3163], ["O", 0.7447, 0.8894, 0.6404], ["H", 0.0737, 0.2381, 0.2201], ["H", 0.4853, 0.6545, 0.2453], ["H", 0.4722, 0.5117, 0.2651], ["H", 0.8959, 0.4013, 0.2617], ["H", 0.518, 0.8124, 0.8713], ["H", 0.9361, 0.5053, 0.898], ["H", 0.7428, 0.9926, 0.9292], ["H", 0.2014, 0.803, 0.849]]}, "definitions": "The barrier for holes is the channel's valence edge less the insulator's, and that for electrons is the insulator's conduction edge less the channel's. By our own rule, the glass's valence edge passes over one filled level for every 20 anions, which in oxides usually puts it 0.2 to 0.7 eV under the highest, and with nitrogen can put it further. Its conduction edge passes over up to as many empty levels that are spread over fewer than ten atoms.", "run_times": ["r²SCAN and HSE06 on the channel in our DFT code, 2 runs (3 to 12 atoms): 8 to 30 s each on 16 vCPUs (AMD EPYC, Intel Xeon).", "melt, quench and vibrations of the glass with PET-MAD, 6 runs (99 atoms): 1,661 to 1,949 s each on 4 vCPUs (AMD EPYC).", "r²SCAN relaxation of the glass in our DFT code, 6 runs (99 atoms): 117 to 983 s each on 16 vCPUs (AMD EPYC, Intel Xeon).", "levels of the glass in our DFT code, once with HSE06 and twice with dielectric-dependent PBE0, 6 runs (99 atoms): 325 to 671 s each on 16 vCPUs (AMD EPYC, Intel Xeon).", "melt and quench of the film with PET-MAD, 16 runs (122 atoms): 697 to 2,411 s each on 4 vCPUs (AMD EPYC, Intel Xeon).", "relaxation of the sheet on the film with PET-MAD and D3, 16 runs (158 atoms): 283 to 1,664 s each on 4 vCPUs (AMD EPYC, Intel Xeon).", "r²SCAN+rVV10 relaxation of the stack in our DFT code, 16 runs (158 atoms): 76 to 209 s each on 16 vCPUs (AMD EPYC)."]}